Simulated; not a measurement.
{"material": "amorphous Al₅₉La₂₃Ti₁₈ oxide", "family": "amorphous high-κ oxides", "design": {"base": "Al", "second": "La", "second_percent": 23, "third": "Ti", "third_percent": 18, "fourth": null, "fourth_percent": 0, "nitrogen": 0}, "nominal_atomic_percent": {"Al": 22.78, "La": 8.88, "O": 61.39, "Ti": 6.95}, "method": "One cell of this glass, which learned potentials quenched from the melt and DFT then relaxed. One cell's values scatter about the glass's. Springs kept the hot anions from pairing. So fast a quench leaves more disorder than a real glass has, and the composition may really crystallise or unmix. VASP then calculated the cells in r²SCAN+rVV10 at one k-point, without spin. A cell counts as relaxed if no force is over 0.15 eV/Å. A learned potential proposes how the ions follow a strain or a field, and directions in which it slides are pinned. That can leave one cell's modulus a fifth too high. The moduli are Voigt's averages, an upper bound. Neighbours are counted within 1.32 times the cation's usual distance to its three nearest anions, and their means are over the cations. The mean bond length averages each kind of bond's median. The formation energy is from the elements' crystals and molecules, whose runs had their own cutoff and k-meshes, with no correction. The electrons' responses are plain r²SCAN's. The spectrum is of independent electrons on a finer mesh, with the empty bands raised by HSE06's shift. Tauc's line is fitted where α is 30,000 to 200,000 per cm, and no gap is given where it ends well below the cells' lowest transitions. The index is at 633 nm, from ε∞ in a finite field, with that spectrum's dispersion.", "check_against_measurements": {"summary": "Against measurements on dense films and bulk glasses of oxides and oxynitrides, this method's mean error, and its root-mean-square error in a change, were: density 1% low and 5% (45 cases); Young's modulus 18% low and 21% (29 cases); index 1% high and 3% (34 cases); dielectric constant κ 3% low and 37% (76 cases); Tauc gap 13% low and 23% (31 cases, and 1 with no value). Over amorphous materials of all sorts, they were 1% high and 2% for 50 bond lengths, and 1% high and 13% for 53 coordination numbers. No formation energy or thermal conductivity was compared.", "properties": {"density": {"bar": "met", "least_change_taken_as_resolved": "12%"}, "Young's modulus": {"bar": "missed, with an error in a change of 21% (23% among films), against a bar of 11% and 64% for predicting no change", "least_change_taken_as_resolved": "26%"}, "refractive index": {"bar": "missed, with an error in a change of 4.1% among films, against a bar of 3.5% and 19% for predicting no change", "least_change_taken_as_resolved": "7%"}, "dielectric constant κ": {"bar": "missed, with an error in a change of 37% (45% among films), against a bar of 15% and 90% for predicting no change", "least_change_taken_as_resolved": "57%"}, "Tauc gap": {"bar": "missed, with an error in a change of 23%, against a bar of 9% and 39% for predicting no change", "least_change_taken_as_resolved": "26%"}, "mean bond length": {"bar": "missed, with an error in a change of 2.7% among films, against a bar of 2% and 22% for predicting no change", "least_change_taken_as_resolved": "4%"}, "mean coordination number": {"bar": "missed, with an error in a change of 13% (15% among films), against a bar of 10% and 69% for predicting no change", "least_change_taken_as_resolved": "17%"}}}, "atoms_in_the_cell": {"Al": 23, "La": 9, "O": 62, "Ti": 7}, "density_g_per_cm3": 4.183, "youngs_modulus_gpa": 102.931, "mean_coordination": 5.128, "mean_bond_length_angstrom": 2.037, "formation_energy_ev_per_atom": -3.373, "bulk_modulus_gpa": 87.463, "shear_modulus_gpa": 39.472, "failures": [], "structure_from_the_learned_potential": {"cubic_cell_side_angstrom": 10.818, "positions_angstrom": {"Al": [[4.819, 5.722, 7.141], [3.811, 8.643, 1.512], [3.716, 3.986, 1.049], [2.191, 4.981, 6.125], [9.755, 3.289, 1.655], [3.806, 8.215, 8.51], [5.75, 3.302, 5.69], [1.716, 7.836, 10.428], [7.868, 4.667, 3.695], [6.205, 10.143, 9.542], [0.706, 7.397, 7.629], [1.98, 4.515, 9.019], [6.063, 9.461, 3.361], [10.164, 6.682, 1.441], [7.045, 7.896, 1.129], [5.609, 0.705, 5.152], [5.873, 1.79, 0.235], [10.452, 5.229, 9.931], [1.205, 4.338, 3.132], [9.144, 8.654, 3.535], [4.479, 6.147, 10.491], [10.623, 0.34, 3.892], [1.24, 9.055, 2.246]], "La": [[5.063, 6.178, 3.595], [4.141, 1.812, 7.739], [7.743, 7.208, 8.677], [7.366, 4.818, 0.458], [3.173, 1.371, 2.934], [8.054, 2.302, 8.136], [0.806, 0.767, 7.395], [8.998, 10.584, 0.231], [2.89, 9.38, 5.303]], "O": [[7.305, 5.998, 2.705], [5.427, 8.247, 2.056], [0.128, 3.028, 2.852], [0.497, 6.676, 0.09], [3.84, 10.372, 1.231], [0.479, 1.457, 5.03], [4.642, 2.216, 4.818], [7.699, 8.847, 6.762], [6.581, 3.008, 10.023], [10.127, 2.872, 6.973], [5.59, 8.81, 8.583], [7.045, 1.118, 1.396], [1.294, 10.44, 3.306], [8.142, 3.365, 2.451], [6.525, 1.857, 6.397], [3.451, 7.565, 0.124], [0.691, 3.718, 9.967], [7.576, 0.41, 9.27], [6.922, 0.196, 4.031], [8.698, 2.145, 4.615], [3.777, 5.538, 5.642], [2.801, 0.623, 6.362], [4.488, 2.423, 1.141], [10.431, 8.325, 2.335], [8.783, 5.125, 9.31], [3.94, 8.044, 6.753], [7.687, 8.913, 2.631], [9.835, 4.9, 0.956], [7.049, 9.265, 10.799], [6.213, 6.736, 10.616], [3.214, 4.681, 10.313], [9.645, 9.908, 4.646], [1.091, 6.471, 6.092], [5.249, 10.362, 6.411], [0.723, 9.16, 6.589], [1.474, 9.313, 0.518], [1.992, 7.874, 8.721], [6.412, 4.411, 4.573], [6.271, 6.668, 6.894], [5.019, 0.643, 9.946], [0.338, 5.925, 2.992], [9.727, 2.168, 0.344], [2.373, 1.634, 9.321], [9.477, 0.577, 2.535], [0.722, 5.714, 8.535], [1.764, 1.257, 0.945], [2.692, 8.188, 2.806], [9.303, 4.737, 4.759], [2.488, 3.89, 7.473], [5.743, 8.257, 4.65], [5.306, 4.006, 7.231], [8.649, 7.219, 0.66], [1.117, 4.268, 4.909], [2.743, 4.007, 2.493], [9.437, 7.416, 4.772], [9.841, 7.864, 7.909], [4.575, 10.515, 3.815], [9.412, 0.058, 7.203], [10.794, 0.478, 9.623], [4.252, 6.381, 8.71], [4.861, 5.281, 1.292], [3.232, 9.874, 9.146]], "Ti": [[10.217, 2.942, 5.214], [9.532, 9.288, 6.539], [10.578, 6.084, 4.774], [5.893, 8.588, 6.489], [7.93, 1.384, 3.041], [3.054, 0.159, 10.482], [0.697, 1.884, 10.482]]}}, "structure_relaxed_by_dft": {"cubic_cell_side_angstrom": 10.828, "positions_angstrom": {"Al": [[4.819, 5.719, 7.151], [3.826, 8.648, 1.521], [3.719, 3.992, 1.059], [2.186, 4.988, 6.132], [9.762, 3.288, 1.655], [3.809, 8.222, 8.516], [5.752, 3.3, 5.69], [1.728, 7.836, 10.441], [7.878, 4.662, 3.696], [6.214, 10.15, 9.557], [0.707, 7.414, 7.635], [1.982, 4.522, 9.031], [6.078, 9.471, 3.362], [10.175, 6.686, 1.447], [7.058, 7.901, 1.132], [5.617, 0.697, 5.149], [5.872, 1.786, 0.243], [10.464, 5.241, 9.944], [1.198, 4.351, 3.134], [9.153, 8.662, 3.534], [4.485, 6.151, 10.5], [10.636, 0.331, 3.893], [1.246, 9.064, 2.248]], "La": [[5.088, 6.185, 3.601], [4.159, 1.795, 7.747], [7.751, 7.219, 8.691], [7.377, 4.824, 0.454], [3.176, 1.372, 2.946], [8.058, 2.29, 8.145], [0.797, 0.765, 7.394], [9.012, 10.599, 0.244], [2.902, 9.392, 5.311]], "O": [[7.32, 6.006, 2.714], [5.445, 8.26, 2.055], [0.114, 3.045, 2.867], [0.502, 6.684, 0.098], [3.839, 10.378, 1.228], [0.466, 1.464, 5.024], [4.666, 2.212, 4.792], [7.706, 8.858, 6.764], [6.59, 3.001, 10.038], [10.127, 2.871, 6.979], [5.589, 8.822, 8.594], [7.046, 1.116, 1.406], [1.304, 10.452, 3.308], [8.149, 3.375, 2.445], [6.51, 1.846, 6.412], [3.459, 7.571, 0.132], [0.689, 3.728, 9.975], [7.584, 0.399, 9.275], [6.94, 0.186, 4.044], [8.689, 2.171, 4.615], [3.777, 5.55, 5.65], [2.804, 0.63, 6.357], [4.487, 2.424, 1.145], [10.444, 8.342, 2.336], [8.792, 5.139, 9.314], [3.949, 8.056, 6.76], [7.698, 8.928, 2.629], [9.848, 4.899, 0.95], [7.072, 9.261, 10.797], [6.219, 6.744, 10.627], [3.219, 4.68, 10.326], [9.66, 9.912, 4.65], [1.085, 6.481, 6.097], [5.246, 10.365, 6.408], [0.725, 9.169, 6.586], [1.483, 9.318, 0.518], [1.998, 7.882, 8.731], [6.422, 4.41, 4.579], [6.268, 6.676, 6.907], [5.029, 0.636, 9.961], [0.328, 5.941, 2.997], [9.739, 2.167, 0.341], [2.374, 1.625, 9.322], [9.482, 0.591, 2.549], [0.726, 5.728, 8.547], [1.763, 1.264, 0.942], [2.699, 8.197, 2.812], [9.312, 4.746, 4.755], [2.487, 3.899, 7.482], [5.743, 8.27, 4.652], [5.309, 4.003, 7.233], [8.66, 7.221, 0.664], [1.111, 4.28, 4.912], [2.741, 4.01, 2.501], [9.429, 7.414, 4.765], [9.854, 7.891, 7.926], [4.587, 10.523, 3.811], [9.416, 0.062, 7.209], [10.797, 0.469, 9.636], [4.252, 6.387, 8.718], [4.865, 5.288, 1.296], [3.237, 9.88, 9.152]], "Ti": [[10.222, 2.952, 5.217], [9.537, 9.298, 6.543], [10.581, 6.095, 4.781], [5.898, 8.592, 6.499], [7.929, 1.39, 3.054], [3.041, 0.148, 10.492], [0.696, 1.89, 10.485]]}}, "run_times": ["melt and quench on the learned potential PET-MAD-S 1.6 (with VASP's single points, to correct its pressure), 6 runs (101 atoms): 4,404 to 5,634 s each on 4 vCPUs (AMD EPYC, Intel Xeon).", "r²SCAN+rVV10 relaxation in VASP, 6 runs (101 atoms): 467 to 1,415 s each on 16 vCPUs (AMD EPYC).", "r²SCAN response to a field in VASP, 4 runs (101 atoms): 1,039 to 2,228 s each on 16 vCPUs (AMD EPYC, Intel Xeon).", "r²SCAN+rVV10 force constants in VASP, 4 runs (101 atoms): 554 to 764 s each on 16 vCPUs (AMD EPYC).", "r²SCAN+rVV10 elastic constants in VASP, 6 runs (101 atoms): 1,084 to 1,900 s each on 16 vCPUs (AMD EPYC, Intel Xeon).", "HSE06 levels in VASP, 4 runs (101 atoms): 148 to 304 s each on 16 vCPUs (AMD EPYC, Intel Xeon).", "r²SCAN optical spectrum in VASP, 4 runs (101 atoms): 544 to 702 s each on 16 vCPUs (AMD EPYC)."]}